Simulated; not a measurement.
{"formula": "Ge2V2O7", "space_group": "C2/c", "property": "Bader charges", "method": {"name": "r²SCAN+U (U = 1 eV on V), with Bader's analysis of the density", "program": "our DFT code", "known_error": "In our tests on over 100 crystals, our DFT code's and VASP's mean charges of an element differed by 0.01 e in the median, and by about 0.3 e at most, in perchlorates, where our DFT code's match a calculation with all the electrons."}, "notes": ["A Bader charge is not an oxidation state: in a salt it's usually smaller, and in an alloy it also counts how the atoms share the space.", "Our own script averages the atoms' charges, and gives any maximum of the density on a bond between two like atoms of a non-metal or metalloid to those atoms.", "The remaining notes are on the crystal's structure and ground state.", "In our tests on oxides, the gap in r²SCAN with a U missed measured ones by 0.5 eV on average, and was about as often too wide as too narrow.", "r²SCAN+U can choose the wrong magnetic order, or give one to a crystal that really has none."], "values": {"mean_charges_e": {"Ge": 2.52, "V": 1.97, "O": -1.28}, "mean_basin_volumes_Å3": {"Ge": 7.7, "V": 9.0, "O": 15.2}}, "structure": {"cell": {"a": 7.238, "b": 8.256, "c": 9.985, "beta": 110.05}, "sites": [["Ge", "8f", 0.1966, -0.0024, 0.2058], ["V", "8f", 0.0529, 0.3268, 0.9795], ["O", "4e", 0, 0.0752, 0.25], ["O", "8f", 0.099, 0.4776, 0.1354], ["O", "8f", 0.1482, 0.1833, 0.6152], ["O", "8f", 0.245, 0.1518, 0.099]], "relaxed_in": "r²SCAN+U (U = 1 eV on V)", "starting_structure": "a calculated one from the Materials Project"}, "ground_state": {"method": "r²SCAN+U", "program": "our DFT code", "energy_above_hull_meV_per_atom": 58, "magnetic_order": "antiferromagnetic"}, "run_times": {"this_property": ["Our DFT code, r²SCAN+U single point with Bader charges (22 atoms, 144 k-points, spin-polarised): 53 s on 16 vCPUs (AMD EPYC)."]}}